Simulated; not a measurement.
{"formula": "C18H20O8P2Pb", "space_group": "C2", "property": "effective masses", "method": {"name": "r²SCAN+rVV10 without spin–orbit coupling or phonons, as the bare bands' conductivity masses, averaged over each edge's carriers at 300 K", "program": "The DFT code and BoltzTraP2 26.3.1"}, "notes": ["A carrier's mass is the harmonic mean over directions.", "The distance to the next band is the least at one k-point, among the states within 0.1 eV of the edge.", "Values are capped at 50 mₑ. A heavier mass is only rough, and the interpolation's noise can make it far too light.", "Coordinates of k are in the reciprocal axes of the conventional cell.", "The remaining notes are on the crystal's structure and ground state.", "The gap in r²SCAN+rVV10 is typically 20 to 30% too narrow, by our tests."], "caution": "Some of these results are doubtful; see the notes after them.", "structure": {"cell": {"a": 22.373, "b": 8.445, "c": 5.094, "beta": 99.48}, "sites": [["Pb", "2a", 0, 0.0107, 0], ["H", "4c", 0.0296, 0.6281, 0.3354], ["H", "4c", 0.055, 0.4945, 0.7915], ["H", "4c", 0.0841, 0.1065, 0.5621], ["H", "4c", 0.1053, 0.6154, 0.2972], ["H", "4c", 0.1308, 0.4837, 0.7545], ["H", "4c", 0.1527, 0.3311, 0.1583], ["H", "4c", 0.1788, 0.6815, 0.0515], ["H", "4c", 0.1798, 0.9749, 0.3634], ["H", "4c", 0.2089, 0.4839, 0.5423], ["H", "4c", 0.2094, 0.1824, 0.8635], ["C", "4c", 0.0727, 0.3282, 0.5088], ["C", "4c", 0.0756, 0.6244, 0.4471], ["C", "4c", 0.0848, 0.4864, 0.6414], ["C", "4c", 0.1717, 0.826, 0.6988], ["C", "4c", 0.2034, 0.745, 0.918], ["C", "4c", 0.204, 0.9115, 0.5335], ["C", "4c", 0.2018, 0.3313, 0.1986], ["C", "4c", 0.2331, 0.4153, 0.4134], ["C", "4c", 0.2337, 0.2463, 0.0324], ["P", "4c", 0.0904, 0.8119, 0.6152], ["O", "4c", 0.0468, 0.3102, 0.2803], ["O", "4c", 0.0622, 0.8104, 0.8672], ["O", "4c", 0.0692, 0.9472, 0.4236], ["O", "4c", 0.0931, 0.2089, 0.667]], "relaxed_in": "r²SCAN+rVV10", "starting_structure": "a measured one from the Crystallography Open Database"}, "values": {"electron_mass_mₑ": 4.3, "electron_masses_by_direction_mₑ": {"along c": 2.1, "along b": 5.9, "normal to the bc plane": 17}, "electron_density_of_states_mass_mₑ": 5.6, "effective_density_of_conduction_states_at_300_K_per_cm3": 3.3e+20, "conduction_bottom_at": "near k = (0.5, 0, 0.42)", "distance_to_the_next_conduction_band_eV": 0.01, "hole_mass_mₑ": 3.2, "hole_masses_by_direction_mₑ": {"along b": 1.7, "along c": 3.0, "normal to the bc plane": "over 50"}, "hole_density_of_states_mass_mₑ": 5.0, "effective_density_of_valence_states_at_300_K_per_cm3": 2.8e+20, "valence_top_at": "zone-boundary point k = (0.5, 0.5, 0)", "distance_to_the_next_valence_band_eV": 0.0}, "ground_state": {"method": "r²SCAN+rVV10", "program": "dft", "energy_above_hull_meV_per_atom": 160, "magnetic_order": "none"}, "notes_on_the_results": {"notes": ["Holes, whose edge lies at the zone-boundary point k = (0.5, 0.5, 0): 1.71 mₑ along b, 2.99 along c and 190 normal to the bc plane, with a harmonic mean of 3.24. Their density-of-states mass, with all bands and valleys, is 4.99 mₑ. At the edge's own wavevector, the next band lies 0.36 eV lower. Among the states within 0.1 eV of the edge, that vertical distance falls to zero.", "HSE06 puts the valence top at zone-boundary point k = (0, 0, 0.5), so the holes' masses may differ from these."], "on_the_method": {"known_error": "We have no test on bands as narrow as its electrons' and holes', whose masses depend strongly on the functional, and whose real carriers often hop as small polarons."}}, "run_times": {"this_property": ["r²SCAN+rVV10 single point with band energies, 7 runs (49 atoms, 25 k-points): from 12 s (bands at 5 k-points) to 1.9 min (bands at 320 k-points) on 16 vCPUs (AMD EPYC), summing to 5.8 min.", "BoltzTraP2, band interpolation and Boltzmann transport (49 atoms, 9 bands, 454 irreducible k-points): 20 s on 4 vCPUs (AMD EPYC).", "Together these used 94 vCPU-minutes."]}}